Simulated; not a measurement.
{"formula": "Tl3U2VSe6", "space_group": "C2/m", "property": "electric field gradients and quadrupole couplings", "method": {"name": "r²SCAN+rVV10", "program": "dft", "known_error": "In our tests on 74 crystals, none a known magnet or with a U, 83 quadrupole couplings lay typically 10% from the measured ones, but small ones can be far off, and in four salts with nearly degenerate d orbitals Fe's Mössbauer splittings were mostly 1.6 to 3 times too large."}, "notes": ["The gradients are for atoms at rest. Vzz is the tensor's principal value of largest size. A coupling is the size of eQVzz/h, for the isotope's tabulated quadrupole moment Q (Stone, IAEA, INDC(NDS)-0833, 2021). A site's number counts its element's sites in the structure's order.", "Spin–orbit coupling is left out, which can move the gradients at and beside Tl and U. In our tests it moved some heavy elements' by next to nothing, and Bi's in Bi₂Se₃ by over half.", "We haven't compared a gradient at Tl1 and Tl2 with measurement, so the known error doesn't cover it.", "The remaining notes are on the crystal's structure and ground state.", "A partly filled 5f shell has several states in r²SCAN, and a calculation can end in one that is up to 0.1 eV per atom above the lowest, with another gap and another ranking of the magnetic orders.", "The ground state's moments on uranium are the spins alone, without the orbital moments that spin–orbit coupling brings. The real moments on uranium, and their order, may be quite different, or they may vanish.", "r²SCAN puts the filled 5f levels of uranium too high and the empty ones too low, so the real gap may be much wider than r²SCAN's.", "r²SCAN+rVV10 can choose the wrong magnetic order, or give one to a crystal that really has none."], "caution": "Some of these results are doubtful; see the notes after them.", "values": {"sites": {"Tl1": {"Vzz_1e21_V_per_m2": -8.32, "asymmetry": 0.33}, "Tl2": {"Vzz_1e21_V_per_m2": -7.29, "asymmetry": 0.1}, "U": {"Vzz_1e21_V_per_m2": null}, "V": {"Vzz_1e21_V_per_m2": -1.41, "asymmetry": 0.68, "Vzz_axis": "at 53° to its shortest bond (to Se)", "isotope": "51V", "quadrupole_coupling_size_MHz": 1.78, "highest_NQR_line_MHz": 0.363}, "Se1": {"Vzz_1e21_V_per_m2": 6.14, "asymmetry": 0.79}, "Se2": {"Vzz_1e21_V_per_m2": 5.76, "asymmetry": 0.8}}}, "structure": {"cell": {"a": 7.021, "b": 12.296, "c": 8.085, "beta": 107.05}, "sites": [["Tl", "2a", 0, 0, 0], ["Tl", "4g", 0, 0.3271, 0], ["U", "4h", 0, 0.165, 0.5], ["V", "2d", 0, 0.5, 0.5], ["Se", "4i", 0.2542, 0, 0.7079], ["Se", "8j", 0.2252, 0.342, 0.7004]], "relaxed_in": "r²SCAN+rVV10", "starting_structure": "a calculated one from the Alexandria database"}, "ground_state": {"method": "r²SCAN+rVV10", "program": "dft", "energy_above_hull_meV_per_atom": 23, "magnetic_order": "ferromagnetic", "kind_of_order_is_decided_in_this_method": false}, "notes_on_the_results": {"notes": ["In 10²¹ V/m², Vzz comes out as +7.14 (asymmetry 0.11) at U. That isn't given as a value, since the f shell may be partly filled, and this calculation can't be relied on for which of its orbitals are filled.", "By Löwdin's projections, V's d orbitals hold 3.71 electrons, and dxy + dx²−y² − (dxz + dyz)/2 − dz² is −0.07, with z along the axis of Vzz. These counts move charge from anions to cations, so they compare only between sites with like neighbours, and to about 0.03 electron. A positive imbalance makes Vzz more positive, but uneven p orbitals, which aren't counted, often outweigh it.", "The gradients are those of the magnetic state, whose order, uneven filling of the orbitals or slight distortion can give a site a gradient or an asymmetry that the structure's symmetry forbids. Where it makes a site's atoms differ, the largest is given. Vzz runs from +5.39 to +5.76 at Se2. An NQR line leaves out the hyperfine field of that order, which would split it.", "Where the asymmetry is near 1, Vzz's sign and axis say little.", "The remaining notes are on the crystal's structure and ground state.", "A distortion to a lower symmetry strains the crystal by up to 1.0% and shifts atoms by up to 0.02 Å, which is averaged out in the structure that is given."]}, "run_times": {"this_property": ["r²SCAN+rVV10 single point with electric field gradients, with its SCF unconverged, 2 runs (24 atoms, 144 k-points, spin-polarised): 25 to 34 min each on 16 vCPUs.", "r²SCAN+rVV10 single point with electric field gradients (24 atoms, 144 k-points, spin-polarised): 42 min on 32 vCPUs (Intel Xeon).", "r²SCAN+rVV10 single point, with its SCF unconverged (24 atoms, 144 k-points, spin-polarised): 14 min on 16 vCPUs (AMD EPYC).", "r²SCAN+rVV10 single point (24 atoms, 144 k-points, spin-polarised): 40 min on 32 vCPUs (Intel Xeon).", "Together these used 63 vCPU-hours."]}}